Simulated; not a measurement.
{"formula": "Mn(H2PO4)2·4H2O", "space_group": "P-1", "property": "relaxed structure and formation energy", "method": {"name": "r²SCAN+U+rVV10 (U = 1.7 eV on Mn)", "program": "dft", "known_error": "On molecular and organic crystals with hydrogen in our tests, none with a Hubbard U, it put 14 formation energies 0.1 eV per atom below their measured enthalpies, and made volumes 5% too small, on average. Its competing phases and elements may have used any of our builds. Put on one zero, their energies agreed within 0.13 meV per atom in nine of ten, but about one magnetic run in fifty ended in another state."}, "notes": ["A learned potential took the relaxation's first steps, and DFT finished it. No distortion of lower symmetry was looked for, except any that an order of spins or orbitals brings, so the crystal may be unstable against one.", "The hull is built from a list of measured and predicted phases of these elements, in the same method. Most of those were relaxed by a learned potential and then loosely by DFT, which in a few left the potential's cell as it was.", "The energies of the metals with a U, and of O₂, F₂ and Cl₂, each have a shift that is fitted to measured formation enthalpies.", "The formation energy leaves out zero-point energy, which matters with so much hydrogen.", "A label such as H1 counts that element's sites, in the structure's order.", "The formation energy is relative to Mn's fitted energy, H₂ molecules, black P (measured enthalpies usually start from red P or else from white P, which lies higher) and O₂'s fitted energy.", "Our list of phases has no other structure of this formula, so none was compared.", "In our tests on oxides of divalent Mn or Ni, the gap in r²SCAN with a U was mostly too narrow, by up to 1.8 eV.", "r²SCAN+U+rVV10 can choose the wrong magnetic order, or give one to a crystal that really has none."], "values": {"formation_energy_eV_per_atom": -1.547, "energy_above_hull_meV_per_atom": 0, "band_gap_eV": 4.28, "gap_is_direct": true, "least_direct_gap_eV": 4.28, "density_g_per_cm3": 2.24, "volume_Å3_per_atom": 8.82, "magnetic_order": "antiferromagnetic", "kind_of_order_is_decided_in_this_method": true, "net_moment_μB_per_formula_unit": 0.0, "dimensions_of_bonding": 1, "is_polar": false, "nearest_neighbours_Å": {"H–O": 0.97, "P–O": 1.5, "Mn–O": 2.13}, "neighbours": {"Mn": "6 O at 2.13 to 2.23 Å [MnO₆ octahedron, angles 84 to 100°]", "H1, H2, H3, H5, H6, H7 and H11": "1 O at 0.98 to 1.02 Å, facing 1 O at 1.53 to 1.73 Å (O–H···O 162 to 178°)", "H4, H8, H9 and H12": "1 O at 0.97 to 0.98 Å, facing 1 O at 1.76 to 1.92 Å (O–H···O 158 to 174°)", "H10": "1 O at 0.97 Å, facing 1 O at 2.15 Å (O–H···O 134°)", "P1 and P2": "4 O at 1.50 to 1.58 Å", "O1, O5, O7 and O12": "1 H at 1.00 to 1.02 Å and 1 P at 1.57 to 1.58 Å", "O2, O3, O4 and O6": "1 P at 1.50 to 1.52 Å and 1 Mn at 2.13 to 2.23 Å (P–O–Mn 131 to 143°)", "O8 and O9": "2 H at 0.98 to 1.00 Å (105 to 106° apart)", "O10 and O11": "2 H at 0.97 to 0.99 Å (106 to 107° apart) and 1 Mn at 2.16 to 2.18 Å"}, "lowest_mixture_of_other_formulas": [{"formula": "Mn(H2PO4)2·2H2O", "space_group": "P2_1/c", "share_of_atoms": 0.778, "formation_energy_eV_per_atom": -1.679, "structure_is_from": "the Materials Project"}, {"formula": "H2O", "space_group": "R-3", "share_of_atoms": 0.222, "formation_energy_eV_per_atom": -1.085, "structure_is_from": "the Materials Project"}], "energy_above_that_mixture_meV_per_atom": 0}, "structure": {"cell": {"a": 7.584, "b": 7.771, "c": 9.146, "alpha": 67.3, "beta": 85.52, "gamma": 73.4}, "sites": [["Mn", "2i", 0.1455, 0.2277, 0.2985], ["H", "2i", 0.0088, 0.3235, 0.8046], ["H", "2i", 0.1711, 0.6272, 0.5056], ["H", "2i", 0.1806, 0.7327, 0.8765], ["H", "2i", 0.2121, 0.8716, 0.0944], ["H", "2i", 0.3042, 0.0385, 0.0689], ["H", "2i", 0.3252, 0.994, 0.8557], ["H", "2i", 0.3289, 0.4432, 0.388], ["H", "2i", 0.3553, 0.5001, 0.6027], ["H", "2i", 0.3434, 0.8153, 0.4405], ["H", "2i", 0.413, 0.426, 0.2317], ["H", "2i", 0.4846, 0.7398, 0.134], ["H", "2i", 0.4793, 0.945, 0.3805], ["P", "2i", 0.091, 0.1009, 0.6959], ["P", "2i", 0.2454, 0.4313, 0.9161], ["O", "2i", 0.0242, 0.7945, 0.1946], ["O", "2i", 0.0441, 0.9099, 0.747], ["O", "2i", 0.0548, 0.2319, 0.5242], ["O", "2i", 0.0718, 0.4939, 0.8149], ["O", "2i", 0.263, 0.6077, 0.9521], ["O", "2i", 0.2656, 0.2567, 0.0694], ["O", "2i", 0.3007, 0.0618, 0.7385], ["O", "2i", 0.3048, 0.5822, 0.4954], ["O", "2i", 0.3215, 0.9159, 0.0516], ["O", "2i", 0.3462, 0.365, 0.3219], ["O", "2i", 0.3514, 0.9492, 0.4042], ["O", "2i", 0.4146, 0.3842, 0.8112]], "relaxed_in": "r²SCAN+U+rVV10 (U = 1.7 eV on Mn)", "before_relaxation": {"source": "a calculated one from the Materials Cloud three-dimensional crystals database, as copied in the data set Massive Atomic Diversity", "space_group": "P-1", "cell": {"a": 7.58, "b": 7.702, "c": 9.159, "alpha": 67.27, "beta": 85.72, "gamma": 73.27}, "sites": [["Mn", "2i", 0.1581, 0.2277, 0.3015], ["H", "2i", 0.0086, 0.3256, 0.8065], ["H", "2i", 0.1626, 0.6412, 0.507], ["H", "2i", 0.1639, 0.7368, 0.8667], ["H", "2i", 0.208, 0.8664, 0.1009], ["H", "2i", 0.3026, 0.0407, 0.0701], ["H", "2i", 0.3172, 0.9828, 0.8694], ["H", "2i", 0.3199, 0.4573, 0.3949], ["H", "2i", 0.3491, 0.5046, 0.6096], ["H", "2i", 0.3485, 0.8123, 0.4383], ["H", "2i", 0.4163, 0.4375, 0.2401], ["H", "2i", 0.4776, 0.7479, 0.1316], ["H", "2i", 0.4892, 0.9431, 0.3657], ["P", "2i", 0.0885, 0.095, 0.6978], ["P", "2i", 0.2429, 0.4268, 0.9154], ["O", "2i", 0.0295, 0.7965, 0.1957], ["O", "2i", 0.0378, 0.9024, 0.7449], ["O", "2i", 0.0569, 0.2274, 0.5235], ["O", "2i", 0.0671, 0.4831, 0.8139], ["O", "2i", 0.2519, 0.6094, 0.9478], ["O", "2i", 0.2664, 0.2494, 0.0716], ["O", "2i", 0.2984, 0.0481, 0.7475], ["O", "2i", 0.2995, 0.5899, 0.4998], ["O", "2i", 0.3191, 0.9123, 0.0539], ["O", "2i", 0.3391, 0.3796, 0.3247], ["O", "2i", 0.3604, 0.9491, 0.3953], ["O", "2i", 0.4145, 0.3801, 0.8111]]}}, "notes_on_the_results": {"notes": ["The lowest orders that were compared lie within 1 meV per magnetic atom of each other, so in this method the crystal would order only below about 10 K, if at all, unless other pairs of spins couple more strongly.", "Through its 6 O, Mn shares corners with 4 P. Through its 4 O, each P shares corners with 2 Mn.", "The strongest bonds, judged by their lengths, form chains and separate H₂O groups, and the shortest contact between those is H–O at 1.53 Å. Between atoms other than H it is O–O at 2.55 Å.", "Occupations of the d shells' natural orbitals, out of 1 for each spin, with U = 1.7 eV on Mn: Mn, majority 1.00 × 3, 0.99 × 2 and minority 0.08, 0.07, 0.02 × 3.", "The band gap is direct, at Γ. The valence bands are as high at the zone-boundary point k = (0.5, 0, 0), to within 0.01 eV. Here k is in the reciprocal axes of the conventional cell."]}, "run_times": {"relaxation_and_ground_state": ["The learned potential PET-OMat, first guess at the structure, which DFT may not use (54 atoms): 15 s on 4 vCPUs (Intel Xeon).", "r²SCAN+U+rVV10 single point, 23 runs (spin-polarised): from 11 s (54 atoms, 24 k-points, light settings) to 24 s (108 atoms, 12 k-points, light settings) on 16 vCPUs (AMD EPYC), summing to 6.8 min.", "r²SCAN+U+rVV10 relaxation, 3 runs (54 atoms, spin-polarised): from 54 s (3×3×3 k-mesh, 11 steps) to 93 s (100 k-points, 2 steps) on 16 vCPUs (AMD EPYC), summing to 3.5 min.", "r²SCAN+U+rVV10 single point with band energies, 2 runs (54 atoms, 100 k-points, spin-polarised): 2.0 min (bands at 37 k-points) and 3.3 min (bands at 107 k-points) on 16 vCPUs (AMD EPYC).", "Together these used 4.2 vCPU-hours."]}}